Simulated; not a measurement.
{"formula": "Li4FeTaO6", "space_group": "C2", "property": "band gap", "method": {"name": "HSE06, without phonons or spin–orbit coupling, but for the values that name the coupling", "program": "dft", "known_error": "In our tests on 44 magnetic insulators of 3d metals, HSE06 missed the measured gap, mostly an edge of absorption, by 0.7 eV on average, and was usually too wide."}, "notes": ["Whether the gap is direct is judged in the zone of the magnetic cell, which is twice as large as the crystal's primitive cell and folds its bands.", "Excitations within a partly filled d shell can absorb light far below this gap.", "That is with the moments along c, and is only an estimate, since a magnet's band edges may be other states in the two methods.", "The remaining notes are on the crystal's structure and ground state.", "r²SCAN+U can choose the wrong magnetic order, or give one to a crystal that really has none."], "structure": {"cell": {"a": 5.157, "b": 8.901, "c": 5.132, "beta": 109.81}, "sites": [["Li", "2a", 0, 0, 0], ["Li", "2a", 0, 0.317, 0], ["Li", "2a", 0, 0.6715, 0], ["Li", "2b", 0, 0.1607, 0.5], ["Fe", "2b", 0, 0.8293, 0.5], ["Ta", "2b", 0, 0.4944, 0.5], ["O", "4c", 0.2252, 0.6586, 0.7355], ["O", "4c", 0.2421, 0.4869, 0.2707], ["O", "4c", 0.2505, 0.839, 0.2675]], "relaxed_in": "r²SCAN+U (U = 2.5 eV on Fe)", "starting_structure": "a calculated one from the Open Quantum Materials Database"}, "values": {"band_gap_eV": 3.86, "gap_type": "indirect", "least_direct_gap_eV": 3.93, "band_gap_with_spin_orbit_eV": 3.85, "sizes_of_the_largest_moments_within_atomic_spheres_μB": {"Fe": 4.02, "O": 0.12}}, "ground_state": {"method": "r²SCAN+U", "program": "dft", "energy_above_hull_meV_per_atom": 18, "band_gap_eV": 2.81, "band_gap_with_spin_orbit_eV": 2.8, "magnetic_order": "antiferromagnetic"}, "notes_on_the_results": {"notes": ["The gap with spin–orbit coupling is HSE06's, less the 0.01 eV that the coupling takes from the gap in r²SCAN+U on this structure."]}, "run_times": {"this_property": ["HSE06 single point with band energies (24 atoms, 32 k-points, bands at 5 k-points, spin-polarised): 2.7 min on 16 vCPUs (Intel Xeon)."]}}